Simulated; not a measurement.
{"formula": "AsSeS", "space_group": "P2_1", "property": "relaxed structure and formation energy", "method": {"name": "r²SCAN+rVV10", "program": "dft", "known_error": "On crystals of molecules or chains in our tests, it missed measured formation enthalpies by 0.07 eV per atom and volumes by 3% on average. Its competing phases and elements may have used one too. Put on one zero, their energies agreed within 0.13 meV per atom in nine of ten, but about one magnetic run in fifty ended in another state."}, "notes": ["The hull is built from a list of measured and predicted phases of these elements, in the same method. Most of those were relaxed by a learned potential and then loosely by DFT, which in a few left the potential's cell as it was.", "A label such as As1 counts that element's sites, in the structure's order.", "The formation energy is relative to grey As, trigonal Se and orthorhombic S₈.", "Our list of phases has no other structure of this formula, so none was compared.", "The gap in r²SCAN+rVV10 is typically 20 to 30% too narrow, by our tests."], "caution": "Some of these results are doubtful; see the notes after them.", "values": {"formation_energy_eV_per_atom": -0.06, "energy_above_hull_meV_per_atom": 82, "cohesive_energy_eV_per_atom": 3.01, "band_gap_eV": 1.35, "gap_is_direct": false, "least_direct_gap_eV": 1.63, "density_g_per_cm3": 3.85, "volume_Å3_per_atom": 26.72, "magnetic_order": "none", "dimensions_of_bonding": 1, "is_polar": true, "nearest_neighbours_Å": {"As–S": 2.26, "Se–Se": 2.33}, "neighbours": {"As1": "2 S at 2.26 and 2.27 Å and 1 Se at 2.45 Å [AsS₂Se trigonal pyramid]", "As2": "2 S at 2.27 and 2.28 Å and 1 Se at 2.43 Å [AsS₂Se trigonal pyramid]", "Se1": "1 Se at 2.33 Å and 1 As at 2.45 Å (Se–Se–As 94°)", "Se2": "1 Se at 2.33 Å and 1 As at 2.43 Å (Se–Se–As 90°)", "S1": "2 As at 2.26 and 2.28 Å (105° apart)", "S2": "2 As at 2.27 Å (121° apart)"}, "lowest_mixture_of_other_formulas": [{"formula": "As2SeS2", "space_group": "P2_1/c", "share_of_atoms": 0.833, "formation_energy_eV_per_atom": -0.17, "structure_is_from": "our own calculations"}, {"formula": "Se", "share_of_atoms": 0.167}], "energy_above_that_mixture_meV_per_atom": 82}, "structure": {"cell": {"a": 6.556, "b": 7.584, "c": 6.626, "beta": 103.28}, "sites": [["As", "2a", 0.2211, 0, 0.3052], ["As", "2a", 0.2375, 0.5078, 0.1132], ["Se", "2a", 0.1043, 0.4035, 0.6061], ["Se", "2a", 0.3041, 0.6287, 0.7955], ["S", "2a", 0.1144, 0.0592, 0.9633], ["S", "2a", 0.3796, 0.7331, 0.324]], "relaxed_in": "r²SCAN+rVV10", "before_relaxation": {"source": "a calculated one from the Alexandria database", "space_group": "P2_1", "cell": {"a": 6.714, "b": 8.126, "c": 7.51, "beta": 104.13}, "sites": [["As", "2a", 0.2241, 0, 0.2884], ["As", "2a", 0.2298, 0.546, 0.0696], ["Se", "2a", 0.1154, 0.4279, 0.6571], ["Se", "2a", 0.2859, 0.6679, 0.7883], ["S", "2a", 0.1224, 0.0822, 0.9917], ["S", "2a", 0.3446, 0.7345, 0.298]]}}, "notes_on_the_results": {"notes": ["DFT reaches this structure both by itself and after a learned potential has taken the relaxation's first steps. No distortion of lower symmetry was looked for, except any that an order of spins or orbitals brings, so the crystal may be unstable against one.", "The crystal's relaxation moved far from the starting structure.", "Through its 1 Se and 2 S, each As shares corners with 2 As (As–S–As 105 to 121°).", "The strongest bonds, judged by their lengths, form chains, and the shortest contact between those is Se–S at 3.37 Å.", "No moments survive from a start with parallel spins.", "The band gap is indirect, from a point near k = (0, 0.35, 0) to the zone-boundary point k = (0.5, 0, −0.5). The least direct gap lies at a point near k = (0.03, 0.3, 0.06). Here k is in the reciprocal axes of the conventional cell."]}, "run_times": {"relaxation_and_ground_state": ["The learned potential PET-MAD, first guess at the structure, which DFT may not use (12 atoms): 15 s on 4 vCPUs (AMD EPYC).", "r²SCAN+rVV10 single point, 2 runs (12 atoms, spin-polarised): 18 s (24 k-points) and 22 s (36 k-points) on 4 vCPUs (AMD EPYC).", "r²SCAN+rVV10 relaxation, 4 runs (12 atoms): from 7 s (36 k-points, 2 steps) to 27 s (36 k-points, 12 steps) on 16 vCPUs (AMD EPYC), summing to 62 s.", "r²SCAN+rVV10 relaxation (12 atoms, 16 k-points, 8 steps): 18 s on 4 vCPUs (AMD EPYC).", "r²SCAN+rVV10 single point with band energies, 3 runs (12 atoms, 36 k-points): from 10 s (bands at 39 k-points) to 12 s (bands at 77 k-points) on 16 vCPUs (AMD EPYC), summing to 33 s.", "Together these used 30 vCPU-minutes."]}}